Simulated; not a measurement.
{"film": "Rh", "face": "Rh(111)", "precursor": "Rh(acac)(CO)2", "co_reactants": ["NH3", "H2"], "abbreviations": {"Hacac": "acetylacetone (enol), C5H8O2", "acac": "acetylacetonate, C5H7O2"}, "about": "A calculated cycle of thermal atomic layer deposition (ALD), in growth on one face of the film itself, so it says nothing of nucleation on another material. Its values are calculated, and use a measurement only where they say so. The precursor and the process may never have been tried, and volatility wasn't calculated. * marks an adsorbed species, (g) a gas and (s) a solid. Formulas show which atoms are joined, and no multiple bonds.", "caveat": "In rev-vdW-DF2's tests of this slab with Cl, CO and an adatom, a finer k-mesh than the energies' moved an energy of adsorption by up to 0.01 eV (0.6%), a wider cell (where the site was the same) by 0.04 eV (2.1%), and more held layers by 0.06 eV (3.0%), where the percentages are of those energies' mean size. The clean slab has no moment in rev-vdW-DF2, but r²SCAN+rVV10 has a magnetic state that is 3 meV an atom lower, which isn't used.", "series": ["Thermal ALD on Rh(111) with NH3 and then H2, in which the metal's precursor changes", "Thermal ALD on Rh(111) from Rh(acac)(CO)2, in which the co-reactant changes", "Thermal ALD from Rh(acac)(CO)2 and NH3 and then H2, in which the film or its face changes"], "conditions": "Rh(acac)(CO)2 at 10 Pa for 2 s, then NH3 at 100 Pa for 10 s, then H2 at 100 Pa for 10 s, each followed by 5 s in vacuum.", "method": {"slab": "The slab was cut from the crystal at rev-vdW-DF2's lattice (a = 3.811 Å), and is 6.6 Å thick, with its lowest 50% of atoms held.", "dft": "Plane-wave PAW DFT in our DFT code. Each adsorbed fragment and each step was calculated alone on a slab about 11 to 14 Å wide. Learned potentials proposed poses and paths, and rev-vdW-DF2 gave the structures and the adsorbates' harmonic vibrations. r²SCAN+rVV10, optB88-vdW and RPBE are single points on those. optB88-vdW is close kin to rev-vdW-DF2, so their agreement shows little. RPBE has no dispersion, and can leave a molecule unbound on those structures, which acts as a false barrier to its landing, so its kinetics means little for bulky precursors.", "network": "The steps were listed by rule: the loss of each ligand, the scissions of small fragments, chosen transfers of H and of ligands, and the ways to volatile products. A step outside that list may be faster. A metal complex or silane that any of our cycles doses is taken only in the pose in which it lands, even where a step makes it on the face. Some have a form that is lower by 0.2 to about 2 eV, so such a step can be far too slow. A larger ligand breaks down only by the one or two routes that a rough search with the learned potential PET-MAD found easiest, and takes H in one order. That choice matters: for one Ru precursor, adding other cycles' carbon fragments cut the growth 7 to 600 times, and the precursor's own deposition thousands of times.", "rates": "Harmonic transition-state theory, on the adsorbates' own modes less a saddle's lowest, with those under 50 cm⁻¹ raised to that, and ideal gases with their full entropy. There's no tunnelling, and equivalent paths count once. Diffusion and a molecule's landing in its adsorbed state are assumed to have no barrier. An atom joins or leaves a solid, with no barrier, as a bare adatom. On a flat face a lone one usually lies well above the solid, so the last ligand may leave more easily at a real step or island. A metal atom can also do so with one of the face's O, as at a kink, and in a further run with one halogen. Either can give etching, which may or may not be real. Where DFT's layers of a compound film's own elements, or of Al or Zn, gather into islands, atoms also pass straight between those and the solids, which can speed etching as well as growth, though a step's values are a lone adatom's. Other atoms first have to leave theirs.", "simulation": "Our own mean-field rate equations, with 15 sites a nm² and nothing fitted to measurements, ran from the clean face for up to 100 cycles. Residues can go on building up for thousands, so even a growth that isn't marked as still changing may later fall, or stop. By-products never return, one with a metal, Si or B but no C or H leaves no faster than its vapour pressure in that functional allows (where it isn't also a reactant, and the calculated solids and 100 Pa of O2 can make it up; RPBE's is often many powers of ten above the others', and can give false etching), and the face keeps its structure. In a cycle, residues stay on top and block the face, and a solid that their chemical potentials favour is only noted. The precursor was also run by itself, on the steps that all its cycles on this face share, and once more with its metal's carbides, nitrides, oxides and phosphides free to grow and one atomic layer of the film within reach. Any carbon of its own can also become graphite, with no barrier, in a third such run, and in no other. In those three its own O, and its N except on a nitride, are crowded as its other fragments are. No other solid has a surface of its own, so the model can miss the growth of an oxide that ends a real window. The cycles ended sooner only where they repeated exactly, or were very slow to integrate. Any others are marked as still changing if their deposit varied by over 5% plus 0.005 atoms a nm² in the last 30, unless they swing. A swing's mean can depend on the time steps. Bare foreign adatoms that are under 1e-20 a site name no solid, unless the face also holds islands of them, or bare carbon chains.", "crowding": "A fragment's binding weakens as in DFT's layers of it, or of one with the same two or more atoms other than H, and steeply beyond the densest, which a small cell can make too sharp for a large ligand. Any other, and NH3, is raised by the layer's spreading pressure times its van der Waals footprint, and if it's volatile by at most its binding. Any attraction in DFT's layers is left out, unless single atoms gather into islands. A gas with a calculated vapour pressure counts as volatile above 1e-4 Pa, a sharp switch that can itself start or stop the growth. Only this cycle's own layers lend their curves, so another cycle on this face may crowd the same fragment differently. A molecule that may lie on top of the layer takes almost no room, so one that evaporates slowly can pile up past a layer. A metal complex's saddle is raised as its reactants are, and any other by the mean of its two sides. There are no hydrogen bonds between unlike species, so NH3 and H2O are hindered too much. In 5678 of our rev-vdW-DF2 calculations of a fragment or a saddle in a layer of another, made after this rule was chosen, the mean rise was 0.52 eV, and 0.80 eV by this rule, whose mean error was 0.50 eV (77% of the rises' mean size). 40% of those layers were of O, CO, Cl or F, and 75% on pure metals. A full layer can jam, since a step's products need their whole size in it, which can give a false lack of growth. Growth can be very sensitive to those sizes: making one residue 7% smaller cut one cycle's a hundredfold, and giving fragments that differ only in H their own sizes, in place of one, moved some onsets by over 200 K, in several functionals alike. The model also assumes that H crowds only H, that bare metal atoms crowd only each other, that a co-reactant's own O, N, halogen, Si, B, Al or Zn species crowd only each other (but for O beside a halide or oxide precursor), and that all the rest crowd each other. In DFT's layers those groups do crowd each other. The assumption stands in for a real layer's defects and for reactions on top of it, so the groups' amounts can add up to more than a real face holds. One further run has a single group. Where a layer was calculated in two cells, and its lone fragment binds more strongly in the wider one than in the narrower, that gain is left out, as is any smaller repulsion."}, "checks_against_measurements": ["This model missed our pass mark against published processes (70% of each outcome right, and temperatures within 50 K, better than guessing their median and 75% in order). So did an earlier version, whose cases guided its changes. It ran at its own doses, on flat faces, and is fitted to no case, but wasn't built blind to any. Growth counted, self-limited or not, at any temperature that the paper tried, unless one foreign solid stayed favoured. The figures are rev-vdW-DF2's. Its new cases are too few for a pass. Of 6 processes that grew the metal, it grew it in 3, but all of those are just old cases with one more dose. In 6 that grew an oxide or a nitride, it grew no metal, but nothing else either. For 7 precursors, its temperatures of decomposition were a mean 219 K from the published ones (42% of the absolute temperature; +162 K with its sign), or 120 K (23%; +40 K) if their carbon can become graphite, against 85 K for guessing their median. Many of the published ones are only upper bounds, and one is disputed. On the old cases, which are no test of the changes, it grew the metal in 19 of the 24 that did (RPBE in 4, and rev-vdW-DF2 in 2 if every adsorbate crowds every other), and wrongly in 3 of the 11 that didn't. It was off by 78 K (16%; +58 K) in 18 lowest reported temperatures of growth, against 47 K for guessing, and by 267 K (50%; +255 K) in 8 of decomposition, or 126 K (24%; +37 K) with graphite, against 86 K. Temperatures outside 50 to 650 °C count as those ends, and without graphite 9 of the 15 precursors didn't decompose below 650 °C. Most of the processes that grew the metal burn the ligands of Ru, Rh or Ir, and none confirms the model's growth from a chloride, or of a silicide or an aluminide.", "Against the tabulated enthalpies of 26 whole reactions of 12 precursors (halides, carbonyls and RuO₄), for each molecule of precursor, the mean absolute error was 1.57 eV (47% of the mean size) in rev-vdW-DF2, 1.59 (47%) in r²SCAN+rVV10, 1.94 (57%) in optB88-vdW and 1.76 (52%) in RPBE. Every one was too far uphill in every method, so the methods' spread doesn't show this error. VASP repeated three of them in all but RPBE, and was a further 0.05 to 0.36 eV uphill (2% to 13% of the error). In rev-vdW-DF2, 93 differences between them of over 0.3 eV (5.1 on average) were 15% off, and 95% had the right sign. So rev-vdW-DF2 missed our pass mark (0.5 eV and 15%). For 3 that burn two precursors' ligands, the mean absolute error was 5.53 eV (8.9% of the mean size) in rev-vdW-DF2, 4.46 (7.1%) in r²SCAN+rVV10, 5.67 (9.1%) in optB88-vdW and 4.88 (7.8%) in RPBE. So rev-vdW-DF2 missed our pass mark (the same).", "Against 15 barriers of small molecules on Ru, Rh, Ir and NiAl, derived from measurements (three are those of functionals that match molecular beams, one of them RPBE), the mean absolute error was 0.41 eV (46% of the mean size) in rev-vdW-DF2, 0.50 (55%) in r²SCAN+rVV10, 0.35 (39%) in optB88-vdW and 0.16 (18%) in RPBE. On average rev-vdW-DF2 put the 7 from the gas 0.56 eV (77%) too low, the 5 splittings on the surface 0.29 eV (31%) too low and the 3 recombinations 0.28 eV (22%) too high. In rev-vdW-DF2, 29 differences between them of over 0.2 eV (0.87 on average) were 58% off, and 86% had the right sign. So rev-vdW-DF2 missed our pass mark (0.2 eV and 25%, with differences under 50% off and 85% right in sign). RPBE met it. Trends between faces are barely tested. No measured case had a halogen, a precursor or a large ligand, or was on Mo or a silicide.", "Against 9 binding energies of H, O and small molecules on Ru, Rh and Ir, derived from measurements, the mean absolute error was 0.33 eV (29% of the mean size) in rev-vdW-DF2, 0.49 (43%) in r²SCAN+rVV10, 0.33 (29%) in optB88-vdW and 0.29 (25%) in RPBE. In rev-vdW-DF2, all of them were too strong. RPBE's error is mostly that of NH₃ and two alkanes, which it binds too weakly or not at all. In rev-vdW-DF2, 7 differences between them of over 0.2 eV (0.61 on average) were 25% off, and 100% had the right sign. So rev-vdW-DF2 missed our pass mark (0.2 eV and 25%, with differences under 50% off and 85% right in sign). Trends between faces are barely tested. No measured case had a halogen, a precursor or a large ligand, or was on Mo or a compound."], "this_network": {"fragments": 66, "steps": {"with a saddle": 104}, "layers": 17}, "how_steps_are_given": "Each functional's list is the reaction energy and the barrier (electronic, in eV), and log10 of the rate constant per second at 200, 300 and 400 °C. All are for the bare face, and count from reactants that lie apart, so crowding changes them. A rate is the constant times each reactant's coverage, and a landing's is for one site at its dose's pressure. The bonds and the prefactor are rev-vdW-DF2's, and the prefactor goes with the electronic barrier at 300 °C. The lists of fastest steps rank only scissions, chosen transfers and desorption, and not additions or most other reverse steps, which may be faster.", "cycle": {"simulation": "rev-vdW-DF2's at 225 °C", "outcome": "self-limited growth", "its last cycle's balance for each Rh atom, to two figures, without traces but with side reactions, which an endless supply of gas can make huge": "Rh(acac)(CO)2(g) + 2 H2(g) → Rh(s) + 0.054 CH2CO(g) + 0.11 C2H2(g) + 4 CO(g) + 2.7 CH4(g)", "route": "One closed route along that cycle's net flows, for one unit of Rh. Others run beside it, so its net reaction needn't be the balance. On balance this route takes up no NH3.", "net": {"reaction": "Rh(acac)(CO)2(g) + 5/2 H2(g) → Rh(s) + 4 CO(g) + 3 CH4(g)", "electronic energy, and free energy at 200, 300 and 400 °C with each gas at 1 bar, in eV": {"rev-vdW-DF2": [1.28, -1.34, -1.89, -2.42], "r²SCAN+rVV10": [1.31, -1.31, -1.86, -2.39], "optB88-vdW": [1.18, -1.44, -1.99, -2.52], "RPBE": [0.47, -2.14, -2.69, -3.22]}, "agreement": "The functionals agree on the sign at 300 °C, where they differ by up to 0.83 eV, or 39% of its mean size.", "by_other_methods": {"about": "Enthalpy at 298 K, partly from measurement. The gases and the solid's free atoms are in each method, in Gaussians, with rev-vdW-DF2's vibrations. The atoms condense by their elements' measured enthalpies of sublimation (CRC Handbook, 2000), and a compound forms from its elements in rev-vdW-DF2. It has no spin–orbit coupling, whose lowering of a heavy atom would put deposition further downhill. No rate or simulation uses it. Against the tabulated enthalpies of 12 reductions of gaseous halides and oxides by H₂, the mean absolute error was 0.46 eV (20% of the mean size) in ωB97M-V, 0.55 (23%) in ωB97M(2) and 0.35 (15%) in CCSD(T). So ωB97M-V missed our pass mark (0.5 eV and 15%). On the 26 reactions by which the slabs' methods were checked, the mean absolute error was 0.72 eV (21% of the mean size) in ωB97M-V, 0.85 (25%) in ωB97M(2) and 0.32 (9.4%) in CCSD(T). On the 3 that burn ligands, the mean absolute error was 1.68 eV (2.7% of the mean size) in ωB97M-V, 1.68 (2.7%) in ωB97M(2) and 0.32 (2.1%) in CCSD(T) (on the 1 that gave a value). No scored case had Rh or Ir.", "enthalpy_at_25_°C_eV": {"CCSD(T)": -0.34, "ωB97M-V": -0.63, "ωB97M(2)": -0.1}}}, "doses": [{"dose": "Rh(acac)(CO)2", "sum": "Rh(acac)(CO)2(g) → Rh(s) + 4 CO(g) + 11/4 H2(g) + 3/2 CHC*", "steps": [{"step": "Rh(acac)(CO)2(g) → Rh(acac)(CO)2*", "rev-vdW-DF2": [-3.27, 0.0, 3.7, 3.7, 3.6], "r²SCAN+rVV10": [-3.95, 0.0, 3.7, 3.7, 3.6], "optB88-vdW": [-3.27, 0.0, 3.7, 3.7, 3.6], "RPBE": [-0.67, 0.0, 3.7, 3.1, 2.4]}, {"step": "Rh(acac)(CO)2* → Rh(CH3C(O)CHC(CH2)O)(CO)2* + H*", "rev-vdW-DF2": [-0.44, 0.35, 10.5, 10.9, 11.2], "r²SCAN+rVV10": [-0.55, 0.33, 10.7, 11.1, 11.4], "optB88-vdW": [-0.37, 0.43, 9.6, 10.2, 10.6], "RPBE": [-0.31, 0.42, 9.7, 10.3, 10.7], "bonds_at_the_saddle": "C–H 1.41 Å", "log10_prefactor": 14.0}, {"step": "Rh(CH3C(O)CHC(CH2)O)(CO)2* → Rh(CO)2* + CH3C(O)CHC(CH2)O*", "note": "Its top is the highest of several saddles.", "rev-vdW-DF2": [0.36, 1.0, 3.4, 5.2, 6.5], "r²SCAN+rVV10": [0.27, 1.09, 2.4, 4.4, 5.8], "optB88-vdW": [0.47, 1.01, 3.3, 5.2, 6.5], "RPBE": [0.46, 0.9, 4.5, 6.1, 7.3], "bonds_at_the_saddle": "Rh–O 2.11 Å", "log10_prefactor": 14.0}, {"step": "CH3C(O)CHC(CH2)O* → CH2C(O)CHC(CH2)O* + H*", "rev-vdW-DF2": [-0.4, 0.26, 10.7, 10.9, 11.1], "r²SCAN+rVV10": [-0.52, 0.2, 11.3, 11.4, 11.6], "optB88-vdW": [-0.29, 0.39, 9.3, 9.8, 10.2], "RPBE": [-0.12, 0.52, 7.9, 8.7, 9.2], "bonds_at_the_saddle": "C–H 1.44 Å", "log10_prefactor": 13.2}, {"step": "CH2C(O)CHC(CH2)O* → CH2C(O)CHC(CH)O* + H*", "rev-vdW-DF2": [0.54, 1.13, 3.2, 5.1, 6.4], "r²SCAN+rVV10": [0.63, 1.24, 2.0, 4.1, 5.5], "optB88-vdW": [0.62, 1.2, 2.4, 4.4, 5.8], "RPBE": [0.38, 0.99, 4.7, 6.3, 7.4], "bonds_at_the_saddle": "C–H 1.58 Å", "log10_prefactor": 15.0}, {"step": "CH2C(O)CHC(CH)O* → CH2C(O)CHCO* + CH*", "rev-vdW-DF2": [-0.68, 0.52, 7.8, 8.7, 9.4], "r²SCAN+rVV10": [-0.86, 0.52, 7.8, 8.7, 9.4], "optB88-vdW": [-0.59, 0.6, 7.0, 8.1, 8.8], "RPBE": [-0.45, 0.65, 6.4, 7.6, 8.4], "bonds_at_the_saddle": "C–C 1.82 Å", "log10_prefactor": 13.3}, {"step": "CH2C(O)CHCO* → CH2C(CH)O* + CO*", "rev-vdW-DF2": [-0.26, 0.82, 5.4, 6.9, 7.9], "r²SCAN+rVV10": [-0.28, 0.91, 4.4, 6.1, 7.3], "optB88-vdW": [-0.23, 0.81, 5.5, 7.0, 8.0], "RPBE": [-0.44, 0.6, 7.7, 8.8, 9.6], "bonds_at_the_saddle": "C–C 1.83 Å", "log10_prefactor": 14.1}, {"step": "CH2C(CH)O* → CH2C(C)O* + H*", "rev-vdW-DF2": [-0.1, 0.45, 10.3, 10.9, 11.4], "r²SCAN+rVV10": [-0.17, 0.56, 9.1, 10.0, 10.6], "optB88-vdW": [-0.02, 0.47, 10.1, 10.8, 11.3], "RPBE": [-0.04, 0.23, 12.6, 12.9, 13.1], "bonds_at_the_saddle": "C–H 1.55 Å", "log10_prefactor": 14.9}, {"step": "Rh(CO)2* → Rh(CO)* + CO*", "rev-vdW-DF2": [0.16, 0.29, 10.0, 10.6, 11.0], "r²SCAN+rVV10": [0.25, 0.35, 9.4, 10.1, 10.5], "optB88-vdW": [0.13, 0.24, 10.6, 11.0, 11.4], "RPBE": [0.0, 0.12, 11.8, 12.0, 12.2], "bonds_at_the_saddle": "Rh–O 3.14 Å", "log10_prefactor": 13.1}, {"step": "CH2C(C)O* → CH2CO* + C*", "rev-vdW-DF2": [-0.29, 0.55, 8.4, 9.3, 10.0], "r²SCAN+rVV10": [-0.39, 0.65, 7.3, 8.5, 9.3], "optB88-vdW": [-0.27, 0.54, 8.5, 9.4, 10.1], "RPBE": [-0.27, 0.39, 10.1, 10.8, 11.2], "bonds_at_the_saddle": "C–C 1.99 Å", "log10_prefactor": 14.2}, {"step": "CH2CO* → CHCO* + H*", "rev-vdW-DF2": [-0.17, 0.5, 9.6, 10.3, 10.8], "r²SCAN+rVV10": [-0.14, 0.56, 8.9, 9.7, 10.3], "optB88-vdW": [-0.12, 0.55, 9.0, 9.8, 10.4], "RPBE": [-0.26, 0.4, 10.6, 11.2, 11.6], "bonds_at_the_saddle": "C–H 1.54 Å", "log10_prefactor": 14.7}, {"step": "CHCO* → CO* + CH*", "rev-vdW-DF2": [-1.19, 0.24, 11.0, 11.4, 11.7], "r²SCAN+rVV10": [-1.33, 0.2, 11.4, 11.8, 12.0], "optB88-vdW": [-1.13, 0.32, 10.1, 10.7, 11.0], "RPBE": [-1.11, 0.31, 10.2, 10.8, 11.1], "bonds_at_the_saddle": "C–C 1.59 Å", "log10_prefactor": 13.5}, {"step": "Rh(CO)* → Rh* + CO*", "rev-vdW-DF2": [0.14, 0.35, 9.2, 9.9, 10.3], "r²SCAN+rVV10": [0.17, 0.31, 9.6, 10.2, 10.6], "optB88-vdW": [0.18, 0.34, 9.3, 9.9, 10.4], "RPBE": [0.25, 0.42, 8.5, 9.3, 9.8], "bonds_at_the_saddle": "Rh–C 2.54 Å", "log10_prefactor": 12.9}, {"step": "CO* → CO(g)", "times": "4", "rev-vdW-DF2": [2.1, 2.1, -5.7, -1.9, 0.7], "r²SCAN+rVV10": [2.3, 2.3, -7.8, -3.7, -0.8], "optB88-vdW": [2.0, 2.0, -4.6, -1.0, 1.5], "RPBE": [1.58, 1.58, -0.2, 2.7, 4.6], "log10_prefactor": 16.6}, {"step": "Rh* → Rh(s)", "reaction_energy_eV": {"rev-vdW-DF2": -1.55, "r²SCAN+rVV10": -1.62, "optB88-vdW": -1.47, "RPBE": -1.36}}, {"step": "2 CH* → C2H2*", "times": "3/2", "rev-vdW-DF2": [0.46, 1.14, 0.6, 2.8, 4.3], "r²SCAN+rVV10": [0.57, 1.21, -0.1, 2.1, 3.7], "optB88-vdW": [0.4, 1.13, 0.7, 2.9, 4.4], "RPBE": [0.4, 1.13, 0.8, 2.9, 4.4], "bonds_at_the_saddle": "C–C 2.31 Å", "log10_prefactor": 12.8}, {"step": "C2H2* → CHC* + H*", "times": "3/2", "rev-vdW-DF2": [0.27, 0.97, 4.6, 6.2, 7.3], "r²SCAN+rVV10": [0.17, 0.93, 5.1, 6.6, 7.7], "optB88-vdW": [0.4, 1.09, 3.3, 5.1, 6.4], "RPBE": [0.39, 1.09, 3.3, 5.1, 6.4], "bonds_at_the_saddle": "C–H 1.61 Å", "log10_prefactor": 14.7}, {"step": "C* + H* → CH*", "rev-vdW-DF2": [-0.28, 0.74, 5.5, 6.9, 7.8], "r²SCAN+rVV10": [-0.17, 0.82, 4.7, 6.2, 7.3], "optB88-vdW": [-0.35, 0.74, 5.5, 6.9, 7.9], "RPBE": [-0.37, 0.73, 5.6, 7.0, 8.0], "bonds_at_the_saddle": "C–H 1.61 Å", "log10_prefactor": 13.4}, {"step": "2 H* → H2*, with no saddle by assumption", "times": "11/4", "note": "Many starts of H2* fell apart as they relaxed on the learned potential PET-MAD, so the simulation lets it split and rejoin with no saddle, beside any path that has one. DFT didn't test that.", "reaction_energy_eV": {"rev-vdW-DF2": 0.57, "r²SCAN+rVV10": 0.62, "optB88-vdW": 0.53, "RPBE": 0.53}}, {"step": "H2* → H2(g)", "times": "11/4", "rev-vdW-DF2": [0.47, 0.47, 9.4, 10.2, 10.7], "r²SCAN+rVV10": [0.65, 0.65, 7.4, 8.6, 9.3], "optB88-vdW": [0.39, 0.39, 10.3, 10.9, 11.3], "RPBE": [0.22, 0.22, 12.0, 12.3, 12.6], "log10_prefactor": 14.3}]}, {"dose": "H2", "sum": "21/4 H2(g) + 3/2 CHC* → 3 CH4(g)", "steps": [{"step": "H2(g) → H2*", "times": "21/4", "rev-vdW-DF2": [-0.47, 0.0, 5.8, 5.7, 5.7], "r²SCAN+rVV10": [-0.65, 0.0, 5.8, 5.7, 5.7], "optB88-vdW": [-0.39, 0.0, 5.8, 5.7, 5.7], "RPBE": [-0.22, 0.0, 5.8, 5.7, 5.7]}, {"step": "H2* → 2 H*, with no saddle by assumption", "times": "21/4", "note": "Many starts of H2* fell apart as they relaxed on the learned potential PET-MAD, so the simulation lets it split and rejoin with no saddle, beside any path that has one. DFT didn't test that.", "reaction_energy_eV": {"rev-vdW-DF2": -0.57, "r²SCAN+rVV10": -0.62, "optB88-vdW": -0.53, "RPBE": -0.53}}, {"step": "CHC* + H* → C2H2*", "times": "3/2", "rev-vdW-DF2": [-0.27, 0.7, 6.0, 7.3, 8.3], "r²SCAN+rVV10": [-0.17, 0.75, 5.4, 6.8, 7.8], "optB88-vdW": [-0.4, 0.7, 6.0, 7.3, 8.3], "RPBE": [-0.39, 0.7, 6.0, 7.3, 8.2], "bonds_at_the_saddle": "C–H 1.61 Å", "log10_prefactor": 13.5}, {"step": "C2H2* → 2 CH*", "times": "3/2", "rev-vdW-DF2": [-0.46, 0.68, 6.0, 7.1, 8.0], "r²SCAN+rVV10": [-0.57, 0.65, 6.3, 7.4, 8.2], "optB88-vdW": [-0.4, 0.73, 5.4, 6.7, 7.6], "RPBE": [-0.4, 0.72, 5.5, 6.8, 7.7], "bonds_at_the_saddle": "C–C 2.31 Å", "log10_prefactor": 13.1}, {"step": "CH* + H* → CH2*", "times": "3", "rev-vdW-DF2": [0.59, 0.64, 6.3, 7.5, 8.4], "r²SCAN+rVV10": [0.65, 0.69, 5.7, 7.1, 8.0], "optB88-vdW": [0.56, 0.64, 6.3, 7.6, 8.4], "RPBE": [0.55, 0.62, 6.6, 7.8, 8.6], "bonds_at_the_saddle": "C–H 1.44 Å", "log10_prefactor": 13.2}, {"step": "CH2* + H* → CH3*", "times": "3", "rev-vdW-DF2": [0.18, 0.59, 6.7, 7.9, 8.7], "r²SCAN+rVV10": [0.23, 0.64, 6.1, 7.4, 8.3], "optB88-vdW": [0.12, 0.58, 6.8, 7.9, 8.8], "RPBE": [0.14, 0.58, 6.8, 7.9, 8.8], "bonds_at_the_saddle": "C–H 1.58 Å", "log10_prefactor": 13.1}, {"step": "CH3* + H* → CH4*", "times": "3", "rev-vdW-DF2": [0.05, 0.67, 6.7, 8.0, 9.0], "r²SCAN+rVV10": [0.22, 0.79, 5.3, 6.9, 8.1], "optB88-vdW": [-0.15, 0.57, 7.7, 8.9, 9.8], "RPBE": [-0.47, 0.44, 9.0, 10.0, 10.7], "bonds_at_the_saddle": "C–H 1.55 Å", "log10_prefactor": 13.9}, {"step": "CH4* → CH4(g)", "times": "3", "rev-vdW-DF2": [0.14, 0.14, 11.2, 11.3, 11.3], "r²SCAN+rVV10": [0.21, 0.21, 10.6, 10.8, 10.9], "optB88-vdW": [0.19, 0.19, 10.8, 10.9, 11.0], "RPBE": [-0.11, 0.0, 13.0, 13.1, 13.1], "log10_prefactor": 12.6}]}]}, "competing_reactions": {"fastest_steps_of_each_reactant_and_ligand": {"Rh(acac)(CO)2*": [{"step": "Rh(acac)(CO)2* → Rh(acac)(CO)* + CO*", "rev-vdW-DF2": [-0.12, 0.24, 10.6, 11.0, 11.3], "r²SCAN+rVV10": [-0.1, 0.23, 10.6, 11.1, 11.4], "optB88-vdW": [-0.08, 0.25, 10.5, 10.9, 11.3], "RPBE": [-0.17, 0.24, 10.6, 11.0, 11.3], "bonds_at_the_saddle": "Rh–C 2.66 Å", "log10_prefactor": 13.1}, {"step": "Rh(acac)(CO)2* → Rh(CH3C(O)CHC(CH2)O)(CO)2* + H*", "values": "as above"}, {"step": "Rh(acac)(CO)2* → Rh(CO)2* + acac*", "note": "Its top is the highest of several saddles.", "rev-vdW-DF2": [0.21, 0.96, 3.4, 5.1, 6.4], "r²SCAN+rVV10": [0.13, 0.95, 3.4, 5.2, 6.4], "optB88-vdW": [0.35, 0.98, 3.1, 4.9, 6.2], "RPBE": [0.41, 0.9, 4.0, 5.6, 6.8], "bonds_at_the_saddle": "Rh–O 2.63 Å", "log10_prefactor": 13.6}, {"step": "Rh(acac)(CO)2* → Rh(acac)(CO)2(g)", "rev-vdW-DF2": [3.27, 3.27, -15.3, -9.2, -5.0], "r²SCAN+rVV10": [3.95, 3.95, -22.5, -15.2, -10.1], "optB88-vdW": [3.27, 3.27, -15.3, -9.3, -5.0], "RPBE": [0.67, 0.67, 12.4, 13.1, 13.1], "log10_prefactor": 19.5}], "NH3*": [{"step": "NH3* → NH3(g)", "rev-vdW-DF2": [1.14, 1.14, 4.3, 6.2, 7.5], "r²SCAN+rVV10": [1.26, 1.26, 3.0, 5.1, 6.5], "optB88-vdW": [1.13, 1.13, 4.4, 6.2, 7.5], "RPBE": [0.59, 0.59, 10.1, 11.0, 11.6], "log10_prefactor": 16.2}, {"step": "acac* + NH3* → Hacac* + NH2*", "rev-vdW-DF2": [0.24, 0.91, 2.9, 4.5, 5.6], "r²SCAN+rVV10": [0.23, 0.92, 2.8, 4.3, 5.5], "optB88-vdW": [0.29, 0.9, 3.0, 4.6, 5.7], "RPBE": [0.36, 0.97, 2.2, 3.9, 5.1], "bonds_at_the_saddle": "N–H 1.76 Å, O–H 1.02 Å", "log10_prefactor": 12.5}, {"step": "NH3* + O* → NH2* + OH*", "rev-vdW-DF2": [0.42, 1.04, 2.2, 4.0, 5.2], "r²SCAN+rVV10": [0.34, 1.04, 2.1, 3.9, 5.2], "optB88-vdW": [0.44, 1.03, 2.2, 4.0, 5.3], "RPBE": [0.59, 1.06, 1.9, 3.7, 5.0], "bonds_at_the_saddle": "N–H 2.11 Å, H–O 0.99 Å", "log10_prefactor": 13.1}, {"step": "NH3* → NH2* + H*", "rev-vdW-DF2": [0.13, 1.37, -0.7, 1.6, 3.2], "r²SCAN+rVV10": [0.05, 1.38, -0.8, 1.5, 3.1], "optB88-vdW": [0.19, 1.42, -1.3, 1.1, 2.7], "RPBE": [0.29, 1.52, -2.3, 0.2, 2.0], "bonds_at_the_saddle": "N–H 1.43 Å", "log10_prefactor": 13.6}], "H2*": [{"step": "H2* → 2 H*", "rev-vdW-DF2": [-0.57, 0.02, 13.0, 13.1, 13.1], "r²SCAN+rVV10": [-0.62, 0.01, 13.0, 13.1, 13.1], "optB88-vdW": [-0.53, 0.04, 13.0, 13.1, 13.1], "RPBE": [-0.53, 0.03, 13.0, 13.1, 13.1], "bonds_at_the_saddle": "H–H 1.17 Å", "log10_prefactor": 13.3}, {"step": "H2* → H2(g)", "values": "as above"}], "acac*": [{"step": "acac* → CH3C(O)CHC(CH2)O* + H*", "rev-vdW-DF2": [-0.29, 0.39, 10.5, 11.1, 11.4], "r²SCAN+rVV10": [-0.41, 0.32, 11.2, 11.6, 11.9], "optB88-vdW": [-0.25, 0.46, 9.8, 10.4, 10.9], "RPBE": [-0.26, 0.43, 10.1, 10.7, 11.2], "bonds_at_the_saddle": "C–H 1.42 Å", "log10_prefactor": 14.5}, {"step": "acac* + NH3* → Hacac* + NH2*", "values": "as above"}], "CO*": [{"step": "CO* → CO(g)", "values": "as above"}, {"step": "CO* → C* + O*", "rev-vdW-DF2": [0.96, 2.8, -16.9, -11.8, -8.2], "r²SCAN+rVV10": [0.79, 2.83, -17.2, -12.1, -8.4], "optB88-vdW": [1.0, 2.84, -17.4, -12.2, -8.5], "RPBE": [1.24, 3.04, -19.5, -13.9, -10.0], "bonds_at_the_saddle": "C–O 1.86 Å", "log10_prefactor": 12.8}]}, "the_precursor_alone": {"about": "One dose and purge of the precursor on the clean face at 400 °C, in rev-vdW-DF2's simulation.", "gases_given_off_less_taken_up_per_nm2": {"CO(g)": 180, "H2(g)": 93, "C2H2(g)": 57, "Rh(acac)(CO)2(g)": -51, "CH2CO(g)": 30}, "left_on_each_nm2": {"C2*": 4.8, "C*": 1.1, "CHC*": 0.07}, "one_of_its_routes": "Rh(acac)(CO)2(g) → Rh(s) + CH2CO(g) + C2H2(g) + 3 CO(g) + 3/2 H2(g)", "steps": [{"step": "Rh(acac)(CO)2(g) → Rh(acac)(CO)2*", "values": "as above"}, {"step": "Rh(acac)(CO)2* → Rh(CH3C(O)CHC(CH2)O)(CO)2* + H*", "values": "as above"}, {"step": "Rh(CH3C(O)CHC(CH2)O)(CO)2* → Rh(CO)2* + CH3C(O)CHC(CH2)O*", "values": "as above"}, {"step": "CH3C(O)CHC(CH2)O* → CH2C(O)CHC(CH2)O* + H*", "values": "as above"}, {"step": "CH2C(O)CHC(CH2)O* → CH2C(O)CHC(CH)O* + H*", "values": "as above"}, {"step": "CH2C(O)CHC(CH)O* → CH2C(O)CHCO* + CH*", "values": "as above"}, {"step": "CH2C(O)CHCO* → CH2C(CH)O* + CO*", "values": "as above"}, {"step": "CH2C(CH)O* → CH2C(C)O* + H*", "values": "as above"}, {"step": "Rh(CO)2* → Rh(CO)* + CO*", "values": "as above"}, {"step": "CH2C(C)O* → CH2CO* + C*", "values": "as above"}, {"step": "CH2CO* → CH2CO(g)", "rev-vdW-DF2": [1.78, 1.78, -0.5, 2.7, 4.9], "r²SCAN+rVV10": [2.08, 2.08, -3.7, 0.0, 2.6], "optB88-vdW": [1.71, 1.71, 0.2, 3.3, 5.4], "RPBE": [0.81, 0.81, 9.8, 11.2, 12.1], "log10_prefactor": 18.3}, {"step": "Rh(CO)* → Rh* + CO*", "values": "as above"}, {"step": "CO* → CO(g)", "times": "3", "values": "as above"}, {"step": "C* + H* → CH*", "values": "as above"}, {"step": "2 CH* → C2H2*", "values": "as above"}, {"step": "C2H2* → C2H2(g)", "rev-vdW-DF2": [2.86, 2.86, -13.0, -7.8, -4.2], "r²SCAN+rVV10": [3.15, 3.15, -16.1, -10.4, -6.4], "optB88-vdW": [2.71, 2.71, -11.5, -6.6, -3.1], "RPBE": [2.1, 2.1, -5.0, -1.2, 1.5], "log10_prefactor": 17.3}, {"step": "2 H* → H2*", "times": "3/2", "rev-vdW-DF2": [0.57, 0.59, 7.6, 8.9, 9.8], "r²SCAN+rVV10": [0.62, 0.63, 7.1, 8.5, 9.4], "optB88-vdW": [0.53, 0.57, 8.1, 9.3, 10.1], "RPBE": [0.53, 0.55, 8.1, 9.3, 10.1], "bonds_at_the_saddle": "H–H 1.17 Å", "log10_prefactor": 14.1}, {"step": "H2* → H2(g)", "times": "3/2", "values": "as above"}, {"step": "Rh* → Rh(s)", "values": "as above"}]}, "by_thermodynamics": {"about": "Each reactant's most favourable overall reaction by itself or with the film, whatever its rate, among the calculated solids and this network's gases, by rev-vdW-DF2's free energy at 300 °C.", "Rh(acac)(CO)2": {"reaction": "Rh(acac)(CO)2(g) → Rh(s) + 13/4 C(s) + 2 CO2(g) + 7/4 CH4(g)", "electronic energy, and free energy at 200, 300 and 400 °C with each gas at 1 bar, in eV": {"rev-vdW-DF2": [-2.56, -4.16, -4.47, -4.76], "r²SCAN+rVV10": [-2.56, -4.16, -4.46, -4.75], "optB88-vdW": [-2.48, -4.07, -4.38, -4.67], "RPBE": [-2.2, -3.8, -4.1, -4.4]}, "agreement": "The functionals agree on the sign at 300 °C, where they differ by up to 0.37 eV, or 9% of its mean size."}, "NH3": {"reaction": "NH3(g) → 3/2 H2(g) + 1/2 N2(g)", "electronic energy, and free energy at 200, 300 and 400 °C with each gas at 1 bar, in eV": {"rev-vdW-DF2": [0.84, -0.01, -0.12, -0.24], "r²SCAN+rVV10": [0.99, 0.14, 0.03, -0.09], "optB88-vdW": [0.77, -0.08, -0.19, -0.31], "RPBE": [0.8, -0.05, -0.16, -0.28]}, "agreement": "The functionals disagree on the sign at 300 °C, where they differ by up to 0.22 eV, or 176% of its mean size."}, "H2": "none"}, "decomposition_in_the_gas": {"method": "Single points in Gaussian bases in our DFT code, on PBE0-D3(BJ) structures, for the single steps that a search with the learned potential OrbMol-v2 found likeliest. Saddles have transition-state theory's rates, and bonds that break without one a ceiling, from rejoining at every collision. The rates are for 10 Pa of the vapour in 100 Pa of N2, and are forward ones alone, so less is lost where the products rejoin. Surfaces, chains and routes of several steps aren't counted, and can be far faster. Against 5 measured rates of silanes' and aluminium alkyls' eliminations at high pressure, the rates were off by a mean factor of 18.1 in ωB97M-V, 19.8 in PBE0-D3(BJ) and 86.0 in r²SCAN-D4. As free-energy barriers, in ωB97M-V, 8 differences between them of over 0.2 eV (0.68 on average) were 29% off, and 100% had the right sign. So ωB97M-V missed our pass mark (tenfold, with differences under 50% off and 85% right in sign). No transition metal's rate was checked, nor the slowing at low pressure. These rates aren't in the simulation.", "Rh(acac)(CO)2": {"no_result": "It isn't given here."}, "NH3": {"fastest_at_400_°C": "NH3 → NH2 + H", "log10 of a ceiling on the calculated channels' forward rate per second at 200, 300 and 400 °C": {"ωB97M-V": [-38.2, -29.6, -23.6], "PBE0-D3(BJ)": [-36.8, -28.6, -22.7], "r²SCAN-D4": [-36.3, -28.1, -22.3], "ωB97M(2)": [-38.4, -29.8, -23.8], "CCSD(T)": [-37.9, -29.4, -23.5]}}, "H2": {"fastest_at_400_°C": "H2 → 2 H", "log10 of a ceiling on the calculated channels' forward rate per second at 200, 300 and 400 °C": {"ωB97M-V": [-39.8, -31.6, -25.8], "PBE0-D3(BJ)": [-38.0, -30.1, -24.5], "r²SCAN-D4": [-39.4, -31.3, -25.6], "ωB97M(2)": [-39.8, -31.6, -25.8], "CCSD(T)": [-40.2, -31.9, -26.1]}}}}, "simulated_growth": {"about": "Simulated every 25 °C. Growth is the metal's atoms a nm² in the last cycle, and counts from 0.15. It's unlimited, as in chemical vapour deposition, if it's over 30 or if a dose of the precursor by itself still deposits over a quarter as much after 200 to 1,900 s of it, on the shared steps, which lack any traps or routes that this cycle's add. That deposit may then still be changing, by tenfold or more. What one reactant deposits otherwise is named at about that share, and etching is a net loss of the metal. Such rates assume an endless supply of gas. Self-limited growth needn't be saturated, since the cycle may clear the residues that stop a reactant by itself. A window is where growth is self-limited, the metal's share of the deposit is within 9 at.% of the film's, the precursor doesn't go on depositing with its residues, and no foreign solid is named. One is named only if it's favoured at the end of every dose (in unlimited growth, of the precursor's), among the elements and the incomplete set of compounds, nearly all binary, that were calculated. The face also has to hold over one atom a nm² of each of its foreign elements, even if only in whole ligands, so a solid may be favoured within a window too. Of several, the one that gains most for each of its atoms is named, though another may be more stable. All four functionals put every checked deposition from a halide, a carbonyl or RuO4 too far uphill, by about half of its enthalpy's mean size, so a lack of growth, or etching, may be false even where they agree.", "doubt": "The precursor's carbon has no sink in the model's main runs, so any that stays shuts the face, and limits the growth by assumption. A lack of deposition by the precursor alone, or a window's upper end, is therefore no sign that it's stable. In the other limit, if its carbon can also become graphite with no barrier, which may be too easy, the precursor alone first goes on depositing at 150 °C in rev-vdW-DF2. Only bare C atoms and chains become graphite, so any other fragments can jam the face, and delay that by over 100 K.", "rev-vdW-DF2": {"°C": [100, 150, 200, 250, 300, 350, 400], "Rh in a cycle": [0.028, 1.4, 4.5, 4.5, 6.0, 16, 51], "Rh from the precursor alone, with no sink for its carbon": [0.0079, 0, 0.009, 0.26, 1.7, 11, 47], "Rh from the precursor alone, if its residues can form solids, and its carbon graphite, with no barrier": [0.013, 1.1, 26, 460, 4900, 30000, 100000], "C left in broken ligands by its first dose": [5.2, 6.8, 14, 12, 11, 11, 11], "at_100_°C_where_the_cycles_give_no_growth": {"left_on_each_nm2": {"CO*": 12, "H*": 0.15, "N*": 0.054}, "most_limiting_step": "CO* → CO(g), in the dose and purge of Rh(acac)(CO)2. Its barrier on the bare face is 2.10 eV. Made ten times faster both ways, it raises the growth a few cycles later from 0.028 to 0.15, the most of 17 tried that pile up no residue. Over the last 20 of 200 more cycles the mean growth is 0.16 with that haste, and 0.027 without."}}, "r²SCAN+rVV10": {"outcomes": {"50 to 75 °C": "no growth of Rh, with solid C favoured", "100 to 150 °C": "no growth of Rh", "175 to 325 °C": "self-limited growth", "350 to 650 °C": "unlimited growth, with solid C favoured"}, "°C": [100, 150, 200, 250, 300, 350, 400], "Rh in a cycle": [0, 0.12, 3.0, 5.0, 4.9, 7.1, 19], "Rh from the precursor alone, with no sink for its carbon": [0, 0.029, 0, 0.042, 0.4, 2.4, 14], "Rh from the precursor alone, if its residues can form solids, and its carbon graphite, with no barrier": [0.0082, 0.077, 3.3, 69, 860, 7000, 40000], "earlier_cycles_that_did_grow_where_the_last_doesn't,_if_ten_or_more": {"150 °C": 27}, "C left in broken ligands by its first dose": [8.6, 6.2, 9.4, 14, 12, 12, 12], "at_150_°C_where_the_cycles_give_no_growth": {"left_on_each_nm2": {"CO*": 11, "H*": 1.2, "N*": 0.58, "CH*": 0.098}, "most_limiting_step": "CO* → CO(g), in the dose and purge of Rh(acac)(CO)2. Its barrier on the bare face is 2.30 eV. Made ten times faster both ways, it raises the growth a few cycles later from 0.12 to 0.57, the most of 19 tried that pile up no residue. Over the last 20 of 200 more cycles the mean growth is 0.56 with that haste, and 0.12 without."}}, "optB88-vdW": {"outcomes": {"50 to 100 °C": "no growth of Rh, with solid C favoured", "125 to 175 °C": "self-limited growth, with solid C favoured", "200 to 225 °C": "self-limited growth", "250 to 650 °C": "unlimited growth, with solid C favoured"}, "°C": [100, 150, 200, 250, 300, 350, 400], "Rh in a cycle": [0.11, 2.9, 5.5, 6.7, 26, 150, 520], "Rh from the precursor alone, with no sink for its carbon": [0.021, 0, 0.16, 2.5, 22, 140, 510], "Rh from the precursor alone, if its residues can form solids, and its carbon graphite, with no barrier": [0.02, 2.9, 15, 160, 2500, 26000, 120000], "C left in broken ligands by its first dose": [9.2, 9.7, 15, 12, 11, 10, 10], "at_100_°C_where_the_cycles_give_no_growth": {"left_on_each_nm2": {"CO*": 8.2, "CH3C*": 2.0, "NH*": 0.065}, "most_limiting_step": "CO* → CO(g), in the dose and purge of Rh(acac)(CO)2. Its barrier on the bare face is 2.00 eV. Made ten times faster both ways, it raises the growth a few cycles later from 0.11 to 0.36, the most of 16 tried that pile up no residue. Over the last 20 of 200 more cycles the mean growth is 0.18 with that haste, and 0.094 without."}}, "RPBE": {"outcomes": {"50 to 175 °C": "no growth of Rh, with solid C favoured", "200 to 400 °C": "self-limited growth, with solid C favoured", "425 to 650 °C": "self-limited growth"}, "°C": [100, 150, 200, 250, 300, 350, 400], "Rh in a cycle": [0.045, 0.075, 0.22, 0.42, 0.57, 0.65, 0.7], "Rh from the precursor alone, with no sink for its carbon": [0.0064, 0, 0, 0, 0, 0, 0], "Rh from the precursor alone, if its residues can form solids, and its carbon graphite, with no barrier": [0.021, 0.55, 3.9, 23, 150, 210, 120], "C left in broken ligands by its first dose": [1.8, 1.8, 2.5, 3.0, 2.8, 2.6, 2.5], "at_175_°C_where_the_cycles_give_no_growth": {"left_on_each_nm2": {"C*": 2.6, "CH*": 0.13}, "most_limiting_step": "CH3* + H* → CH4*, in the dose and purge of H2. Its barrier on the bare face is 0.44 eV. Made ten times faster both ways, it raises the growth a few cycles later from 0.12 to 0.33, the most of 22 tried that pile up no residue. Over the last 20 of 200 more cycles the mean growth is 0.33 with that haste, and 0.12 without."}}, "rev-vdW-DF2, if every adsorbate crowds every other": {"50 to 100 °C": "no growth of Rh, with solid C favoured", "125 to 175 °C": "self-limited growth, with solid C favoured", "200 to 275 °C": "self-limited growth", "300 to 650 °C": "unlimited growth, with solid C favoured"}}, "one_simulated_cycle": {"about": "Cycle 3 of rev-vdW-DF2's simulation at 225 °C, on each nm². Only the largest amounts are given.", "doses": [{"dose": "Rh(acac)(CO)2", "gases_given_off_less_taken_up": {"CO(g)": 18, "H2(g)": 8.3, "Rh(acac)(CO)2(g)": -4.6, "C2H2(g)": 0.26, "CH2CO(g)": 0.25}, "left_after_its_purge": {"CH3C*": 3.5, "CHC*": 2.5, "N*": 1.3, "CH*": 1.2, "C2*": 0.11, "CH2C*": 0.076}}, {"dose": "NH3", "gases_given_off_less_taken_up": {"H2(g)": 7.2, "NH3(g)": -4.3, "C2H2(g)": 0.26}, "left_after_its_purge": {"N*": 5.7, "CHC*": 2.9, "CH3C*": 2.6, "CH*": 1.4, "C2*": 0.15, "CH2C*": 0.076}}, {"dose": "H2", "gases_given_off_less_taken_up": {"H2(g)": -25, "CH4(g)": 12, "NH3(g)": 4.3, "C2H4(g)": 0.12}, "left_after_its_purge": {"N*": 1.3, "C*": 0.68}}]}, "simulated_window_up_to_400_°C": {"rev-vdW-DF2": "125 and 200 to 275 °C", "r²SCAN+rVV10": "175 to 325 °C", "optB88-vdW": "200 to 225 °C", "RPBE": "none", "agreement": "The functionals disagree on whether there is one.", "rev-vdW-DF2, if every adsorbate crowds every other": "200 to 275 °C", "what the precursor's own deposition leaves of each window if its carbon can also become graphite with no barrier": {"rev-vdW-DF2": "125 °C", "r²SCAN+rVV10": "none", "optB88-vdW": "none"}, "caveat": "Within rev-vdW-DF2's window, a long dose of the precursor by itself favours solid C. It might go on decomposing on that solid, which the model can't show, so a real window may end far lower.", "solids_within_a_cycle": "At 225 °C rev-vdW-DF2 favours solid C after Rh(acac)(CO)2, by 1.14 eV an atom; and C after NH3, by 1.14 eV an atom. The model keeps such atoms on top, for another dose to remove, so a real film may be less pure, or that solid.", "self-limited growth, without the window's other conditions": {"rev-vdW-DF2": "125 to 275 °C", "r²SCAN+rVV10": "175 to 325 °C", "optB88-vdW": "125 to 225 °C", "RPBE": "200 to 400 °C"}}}